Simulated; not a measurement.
{"formula": "Ca3CuAu6Ge4", "space_group": "Imm2", "property": "plasma frequency and Fermi velocity", "method": {"name": "r²SCAN", "program": "The DFT code and BoltzTraP2 26.3.1", "known_error": "In our tests on 28 metals, its plasma frequencies missed the measured ones by 13% in the median and were mostly too high, most of all in the magnets Fe and FeSn, at 1.7 and 2.6 times the measured."}, "notes": ["BoltzTraP2 interpolated the bands from 901 irreducible k-points. The sums over the Fermi surface are at 300 K, without spin–orbit coupling. The plasma frequency is Drude's, unscreened. All electrons are taken to have one mean free path λ, which isn't calculated. Correlations that make electrons heavier are left out."], "structure": {"cell": {"a": 4.438, "b": 13.178, "c": 9.333}, "sites": [["Ca", "2a", 0, 0, 0], ["Ca", "4d", 0, 0.2974, 0.0014], ["Cu", "2a", 0, 0, 0.5102], ["Au", "2b", 0, 0.5, 0.164], ["Au", "2b", 0, 0.5, 0.8467], ["Au", "4d", 0, 0.1269, 0.271], ["Au", "4d", 0, 0.3487, 0.3801], ["Ge", "4d", 0, 0.1337, 0.7205], ["Ge", "4d", 0, 0.3266, 0.6517]], "relaxed_in": "r²SCAN", "starting_structure": "a calculated one, made by putting other elements into a structure from the Materials Project or the Crystallography Open Database and relaxing it with the learned potential PET-OMat"}, "values": {"plasma_frequency_eV": 3.69, "rms_fermi_velocity_1e5_m_per_s": 5.75, "resistivity_times_mean_free_path_1e-16_ohm_m2": 22.7, "lowest_plasma_frequency_eV": 2.65, "highest_plasma_frequency_eV": 5.05, "resistivity_times_mean_free_path_along_best_axis_1e-16_ohm_m2": 12.9, "resistivity_times_mean_free_path_along_worst_axis_1e-16_ohm_m2": 40.7}, "ground_state": {"method": "r²SCAN", "program": "dft", "energy_above_hull_meV_per_atom": 22, "magnetic_order": "none"}, "notes_on_the_results": {"notes": ["The plasma frequency is 5.05 eV along a, 2.89 along b and 2.65 along c, with a root mean square of 3.69. On their own k-mesh, these sums have 0.31 states per eV and atom at the Fermi level.", "The resistivity times λ is 12.9 × 10⁻¹⁶ Ω m² along a, 33.3 along b and 40.7 along c, with a harmonic mean of 22.7."]}, "run_times": {"this_property": ["r²SCAN single point with band energies, 7 runs (14 atoms, 189 k-points): from 17 s (bands at 54 k-points) to 2.0 min (bands at 320 k-points) on 16 vCPUs, summing to 7.8 min.", "BoltzTraP2, band interpolation and Boltzmann transport, 4 runs (14 atoms, 6 bands): from 3 s (54 irreducible k-points) to 9 s (901 irreducible k-points) on 4 vCPUs (AMD EPYC), summing to 20 s.", "Together these used 2.1 vCPU-hours."]}}